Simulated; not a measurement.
{"formula": "CuMg2WO6", "space_group": "P1", "property": "orbital make-up of the electronic states", "method": {"name": "r²SCAN+U (U = 3 eV on Cu and 3 eV on W), with Löwdin's projections of the states", "program": "our DFT code", "known_error": "In our tests on eleven compounds of Cr to Ni, VASP's U, which acts on other orbitals than our DFT code's, gave the d states 1 to 9 points more of the valence edge, in one made the lowest empty state another band's, and moved the d states' centre up by up to 0.4 eV and the anion's p down by up to 0.6 in the five where those were compared, while another choice of orbitals often changes a share by 10 to 60% of itself."}, "notes": ["Our DFT code projects the states on free atoms' orbitals, made orthogonal by Löwdin's method, and our own script averages over energy, so counts and shares are approximate.", "A shell's centre is the mean energy of the middle 80% of its filled states, over all its element's atoms, and its marks are the means around their 10% and 90% points. Its count includes its share of the bonds, so a formally empty shell has one too.", "What a shell has below the lowest energy that is counted, as in the 2s bands of N, O and F, is left out, so its count can be short.", "Energies are from the valence-band top, and states are counted down to −12 eV. A shell may have gaps between its marks, so its centre is a mean and needn't be a level. Weight in a distant band can pull a mark far out, and the centre too.", "The U lowers the filled states of the shell that it acts on and raises the empty ones, so these figures depend on its size.", "The shares of the highest filled and the lowest empty state are means over any states that are degenerate with them. Those within 0.3 eV can differ, since a flatter band nearby can outweigh that state.", "The rest of the states lies in shells that aren't named, such as most elements' outer s, or in no orbital, as between the atoms. Most metals' empty p shells aren't projected on, so their neighbours' counts and shares take in part of that weight.", "These states are calculated without spin–orbit coupling, which would split W 5d.", "The remaining notes are on the crystal's structure and ground state.", "In our tests on ten oxides and oxychlorides of divalent Cu, the gap in r²SCAN with a U missed measured ones by 0.4 eV on average, and was from 1.0 too narrow to 0.4 too wide.", "r²SCAN+U can choose the wrong magnetic order, or give one to a crystal that really has none."], "caution": "The crystal's structure or ground state is in some doubt; see the notes after the results.", "values": {"filled_shells": {"Cu 3d": {"electrons_per_atom": 9.2, "centre_eV": -3.34, "lower_mark_eV": -5.5, "upper_mark_eV": -1.1}, "W 5d": {"electrons_per_atom": 3.0, "centre_eV": -4.73, "lower_mark_eV": -5.7, "upper_mark_eV": -2.6}, "O 2p": {"electrons_per_atom": 5.1, "centre_eV": -2.77, "lower_mark_eV": -5.3, "upper_mark_eV": -0.9}}, "shares_within_0.3_eV_of_the_valence_band_top_percent": {"O 2p": 78, "Cu 3d": 19, "W 5d": 1, "the rest": 2}, "shares_within_0.3_eV_of_the_conduction_band_bottom_percent": {"Cu 3d": 65, "O 2p": 28, "W 5d": 3, "the rest": 4}, "shares_of_the_highest_filled_state_percent": {"O 2p": 79, "Cu 3d": 18, "the rest": 2}, "shares_of_the_lowest_empty_state_percent": {"Cu 3d": 64, "O 2p": 28, "W 5d": 3, "the rest": 4}}, "structure": {"cell": {"a": 5.061, "b": 5.191, "c": 5.613, "alpha": 62.35, "beta": 63.06, "gamma": 61.46}, "sites": [["Cu", "1a", 0, 0, 0], ["Mg", "1a", 0.238, 0.238, 0.2512], ["Mg", "1a", 0.7336, 0.7485, 0.7465], ["W", "1a", 0.5306, 0.5416, 0.3584], ["O", "1a", 0.161, 0.811, 0.5113], ["O", "1a", 0.3425, 0.6289, 0.0563], ["O", "1a", 0.4539, 0.1746, 0.5347], ["O", "1a", 0.6319, 0.935, 0.0615], ["O", "1a", 0.7983, 0.4771, 0.527], ["O", "1a", 0.9107, 0.3664, 0.0629]], "relaxed_in": "r²SCAN+U (U = 3 eV on Cu and 3 eV on W)", "starting_structure": "a calculated one from the Materials Project"}, "ground_state": {"method": "r²SCAN+U", "program": "our DFT code", "energy_above_hull_meV_per_atom": 87, "magnetic_order": "antiferromagnetic"}, "notes_on_the_results": {"notes": ["The remaining notes are on the crystal's structure and ground state.", "The electrons with a U may settle in several states, and this is the lowest that a search found in this cell."]}, "run_times": {"this_property": ["Our DFT code, r²SCAN+U single point with density of states (20 atoms, 108 k-points, 1,092-point k-mesh for the density of states, spin-polarised): 5.1 min on 16 vCPUs (AMD EPYC)."]}}